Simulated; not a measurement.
{"formula": "Rh2AuZn9", "space_group": "P4/mmm", "property": "optical response and colour of a metal", "method": {"name": "r²SCAN", "program": "dft", "known_error": "In our tests on 21 metals, its reflectance near 633 nm missed the measured one by 4 percentage points in the median, but by 19 to 28 in copper, TiN and AuAl₂, and in an earlier test by 38 in VN."}, "notes": ["The spectrum is that of independent particles, without local fields or spin–orbit coupling. The free electrons' damping isn't calculated, but taken as 0.1 eV. The transitions between bands are smeared by 0.1 eV, and their lifetimes, which would smooth peaks and dips, are left out.", "A reflectance is a flat surface's at normal incidence, and the colour is that of its mirror reflection in daylight. They and ε are means over polarisations. The film is free-standing and has that mean ε, and the sunlight is AM1.5G. The sphere is far smaller than the wavelength, and a value for a range is a mean over photon energy.", "The lowest plasmon is taken as the first energy at which ε₁ rises through zero with an ε₂ under 2, or under 5 if that zero is sharp. The strongest peak of energy loss can lie far higher. Over 8 eV ε₁ often grazes zero, so the plasmon can be many eV wide, and another zero could have counted. Its energy hasn't been tested against measurement."], "structure": {"cell": {"a": 3.805, "c": 11.539}, "sites": [["Rh", "2g", 0, 0, 0.342], ["Au", "1a", 0, 0, 0], ["Zn", "1c", 0.5, 0.5, 0], ["Zn", "2e", 0, 0.5, 0.5], ["Zn", "2h", 0.5, 0.5, 0.3347], ["Zn", "4i", 0, 0.5, 0.1765]], "relaxed_in": "r²SCAN", "starting_structure": "a calculated one from the Alexandria database"}, "values": {"unscreened_plasma_energy_of_free_electrons_eV": 5.86, "least_unscreened_plasma_energy_over_polarisations_eV": 4.38, "polarisation_of_plasmon_and_onset": "across c", "lowest_plasmon_eV": 14.3, "interband_onset_eV": null, "reflectance_percent": {"450 nm": 52, "550 nm": 58, "633 nm": 64, "650 nm": 67}, "permittivity_at_633_nm": {"ε1": -8.7, "ε2": 12}, "interband_ε2": {"0.5 eV": 96, "0.75 eV": 62, "1 eV": 60, "1.25 eV": 29, "1.5 eV": 17, "2 eV": 12, "3 eV": 10, "5 eV": 7.3}, "plasmonic_quality_−ε1/ε2_at_633_nm": 0.73, "colour_CIELAB": {"L*": 81, "a*": 2, "b*": 5, "C*": 6}, "sunlight_absorbed_by_an_opaque_piece_percent": 29, "daylight_through_a_10_nm_film_percent": 31, "width_of_hyperbolic_range_eV": 0.0, "absorption_of_a_small_sphere_in_water_um2_per_um3": {"400 to 700 nm": 21, "700 to 1350 nm": 2.8}, "mean_interband_ε2_from_800_to_2500_nm": 50}, "ground_state": {"method": "r²SCAN", "program": "dft", "energy_above_hull_meV_per_atom": 24, "magnetic_order": "none"}, "notes_on_the_results": {"notes": ["The free electrons' plasma energy is 5.86 eV (6.5 across c and 4.4 along c). The plasmon is given for light polarised across c, where the crystal conducts best. That polarisation's ε₁ first rises through zero at 3.22 eV, but with an ε₂ of 11 that is too damped to count as a plasmon. The lowest zero that is sharp, or has little loss, is the plasmon at 14.30 eV.", "For light polarised across c, the ε₂ of the transitions between bands is already over 1 at 0.3 eV, the lowest energy that is looked at, so no onset is given. A clear window, in which it stays under 1 just above the plasmon, is looked for only where the plasmon lies under 5 eV.", "The absorption of a small sphere of it in water has no strong, clear peak between 0.5 and 5 eV, but rises to 73 μm² per μm³ by 5 eV. The sphere's plasmon needs ε₁ near −3.5 and a small ε₂.", "From 3.23 eV to 3.31 eV, ε₁ is negative for one polarisation and positive for another. But to count as hyperbolic it has to be larger in size than ε₂ in both, and no such range is 0.05 eV wide. Within that stretch it comes nearest at 3.28 eV, where ε is 0.10 + 11i across c and −1.9 + 11i along c."]}, "run_times": {"this_property": ["r²SCAN single point with independent-particle optics (12 atoms, 384 k-points, 192-point k-mesh for the optics, 146 bands, k·p interpolation between the k-points): 1.7 min on 4 vCPUs (AMD EPYC)."]}}